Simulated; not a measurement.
{"formula": "Cs3RbCd2H8", "space_group": "P-3m1", "property": "refractive index and optical absorption", "method": {"name": "r²SCAN by independent particles, moved to HSE06's gap, without excitons, local fields, phonons or spin–orbit coupling", "program": "dft", "known_error": "In our tests on 54 crystals with direct gaps over 1.2 eV, it missed the refractive index measured below the gap by 3% on average, while Abbe numbers were about a quarter too high, and absorption near the edge was often only half the measured."}, "notes": ["Coordinates of k are in the reciprocal axes of the conventional cell.", "The remaining notes are on the crystal's structure and ground state.", "The gap in r²SCAN is typically 20 to 30% too narrow, by our tests."], "structure": {"cell": {"a": 6.624, "c": 8.69}, "sites": [["Cs", "1a", 0, 0, 0], ["Cs", "2d", "1/3", "2/3", 0.3201], ["Rb", "1b", 0, 0, 0.5], ["Cd", "2d", "1/3", "2/3", 0.7792], ["H", "2d", "1/3", "2/3", 0.9847], ["H", "6i", 0.1847, 0.8153, 0.6982]], "relaxed_in": "r²SCAN", "starting_structure": "a calculated one from the Alexandria database"}, "values": {"refractive_index_at_long_wavelengths": 1.73, "electronic_permittivity": 2.99, "refractive_index_at_589_nm": 1.78, "refractive_index_at_589_nm_by_polarisation": {"across c": 1.77, "along c": 1.78}, "birefringence_at_long_wavelengths": 0.01, "birefringence_at_589_nm": 0.011, "abbe_number": 21, "onset_of_direct_absorption_at_1_per_μm_eV": 4.77, "onset_above_band_gap_eV": 0.26, "onset_of_direct_absorption_at_10_per_μm_eV": 4.94, "direct_absorption_at_589_nm_per_μm": 0, "efficiency_of_an_ideal_solar_cell_0.5_μm_thick_by_direct_absorption_percent": 0.0}, "ground_state": {"method": "r²SCAN", "program": "dft", "energy_above_hull_meV_per_atom": 23, "magnetic_order": "none"}, "notes_on_the_results": {"notes": ["Every transition is moved up by 0.56 eV, which makes the least direct gap 4.77 eV, as in HSE06. The band gap in HSE06 is 4.52 eV, and without phonons nothing is absorbed between the two.", "The transition across r²SCAN's least direct gap, at a point near k = (0.31, 0.31, 0), is weak: its Kane energy 2|p|²/m is 0.73 eV, as a mean over polarisations (1.1 across c and 0.05 along c). The first transition at that point whose mean Kane energy is 1 eV or more lies 0.08 eV higher.", "The polarisations' onsets lie close together: their spread, from where one reaches 1 per μm to where all do, is 0.02 eV.", "Up to 12 eV, the mean ε₂, smoothed by 0.1 eV, has a peak of 4.3 at 6.1 eV.", "The onsets share the error of HSE06's gap. In our tests on crystals other than halides to which it gave 4 to 6 eV, HSE06 missed 14 measured band gaps by 0.4 eV on average, nearly always too narrow, and 28 edges of absorption by as much, either way."]}, "run_times": {"this_property": ["HSE06 single point with band energies (14 atoms, 18 k-points, bands at 3 k-points): 15 s on 16 vCPUs (Intel Xeon).", "r²SCAN single point with independent-particle optics (14 atoms, 72 k-points, 104 bands, k·p interpolation between the k-points): 53 s on 4 vCPUs (Intel Xeon).", "r²SCAN single point with independent-particle optics (14 atoms, 72 k-points, 1 k-point for the optics, 32 empty bands): 19 s on 4 vCPUs (Intel Xeon).", "Together these used 8.8 vCPU-minutes."]}}